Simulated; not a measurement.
{"property": "XPS core-level shifts at a defect", "host": "β-Si₃N₄", "formula": "Si3N4", "space_group": "P6_3/m", "defect": "an interstitial Au", "symbol": "Au_i(-1)", "charge": -1, "series": ["Core-level shifts of Au in β-Si₃N₄", "Core-level shifts of the host's atoms around an interstitial guest in β-Si₃N₄"], "method": "Every value is calculated by DFT, and not measured, in the plane-wave PAW program VASP 6.6.1. The cell has 168 sites, on a lattice from r²SCAN in our DFT code, with one mean-value k-point, a cutoff of 410 eV and the PAW files Au, N and Si_GW. The start is the lowest state of this charge in an earlier search of many sites, shapes and spins, in r²SCAN and HSE06. Its relaxation is in the meta-GGA r²SCAN, as a closed shell. That state's bonds, charges and core levels are used to choose at most three atoms, within 5.5 Å of the defect. On that structure, r²SCAN, the screened hybrid HSE06 and the GGA PBEsol give each one's binding energy as the difference of two total energies (ΔSCF), without and with a whole core hole. Its electron leaves the cell, the valence electrons relax, and the atoms and the other core electrons are held. The hole has no spin, and there is no spin–orbit coupling. Such an energy holds a constant of the PAW file, so only its shift is given, from a reference in the same supercell. Our own code aligns each cell with the perfect one by its far atoms' core levels, and takes out the potential of a charged defect's images, as Kumagai and Oba's point charges (Phys. Rev. B 89, 195205) in the crystal's calculated static permittivity. Bader charges are from critic2, with the smooth valence density summed in the whole density's basins, so they can differ from all-electron ones. The warm-ups start from neutral atoms' density, which in a charged cell draws a harmless warning from VASP's mixer (BRMIX).", "definitions": "A positive shift is to a higher binding energy. It's that between two peaks of one sample, with one Fermi level, in the limit of few defects. A defect that moves the Fermi level also moves all the peaks together, which isn't counted. A charged defect's own potential is counted, with no screening by free carriers or by a nearby defect of the other sign. The initial-state part is from the Kohn–Sham core level in the ground state, and the screening part is the rest, which is negative where the electrons screen the hole better than at the reference. The final state is the one that an SCF with a closed shell reached, and there are no satellites, widths or intensities. Few atoms lie beside a dilute defect, so a shift doesn't show that its peak could be seen. A small v is a vacancy.", "lab_check": "This method missed its lab check, whose mark was a mean miss of 25%. On 36 shifts of a host's atom with one or two known bonds changed, r²SCAN's mean miss was 0.63 eV, or 56% of the measured shifts' mean size (59% in HSE06 and 52% in PBEsol). Of the 34 that were measured at 0.3 eV or more, it gave 33 the right sign and 1 almost no shift, but it gave the smaller shift of Si–H in silicon the wrong sign. All are lines of O, C, Si, Ge or As, so no metal's line was checked, and none was measured at a lone defect in a bulk crystal. They are of the same bond at a surface, at an interface or in a film, where its strain, screening and charge differ. Our shift was too large in 13 of the 14 where our defect was charged (mostly O–H), and too small in 15 of the 22 where it was neutral. On 6 shifts between two forms of a guest, mostly in heavily doped or implanted samples, r²SCAN's mean miss was 2.55 eV (89%), with every sign right. Most of that miss is from two shifts in SiO₂ between forms of opposite charge, which it made about 2.5 times too large.", "known_error": "In our tests in r²SCAN, a cell about twice as large moved 35 shifts at 16 charged defects by a mean 0.02 eV (1.5% of their mean size) and at most 0.08, and 12 shifts at 6 neutral ones by a mean 0.04 eV (6%) and at most 0.15, at a deep defect in silicon. A cutoff of 600 eV with harder PAW files for the light elements moved 20 shifts by a mean 0.01 eV (0.7%). Like atoms' core levels in the perfect cells differ by up to 0.04 eV, and mostly by under 0.01, so a shift of under 0.1 eV means little. Searching 47 defects again, with three times the random moves, found a state that was over 0.1 eV lower at 5 of their 154 stable charges (3%), all in oxides.", "notes": ["A list of an atom's neighbours stops at twelve or fourteen, and may skip mere contacts, so more atoms can lie within its range of lengths.", "Au's PAW file holds its 5s and 5p shells frozen. It wasn't tested, but in our tests on gas molecules such files made W's and Pt's 4f shifts 31 and 4% larger than all-electron ΔSCF's in PySCF.", "In our tests on a few gas molecules, the frozen core of this PAW file for Si made Si 2p shifts about 10% larger than all-electron ΔSCF's in PySCF with bonds to F or Cl, and about 20% with bonds to O."], "lines": [{"line": "Au 4f", "atom": "Au1", "which": "the defect's own Au", "neighbours_in_r²SCAN": "5 Si at 2.61 to 3.09 Å and 9 N at 2.65 to 2.92 Å", "Bader_charge_in_r²SCAN_e": -0.74, "against": "the line of Au_Si(-3) in the same crystal", "shift_eV": {"r²SCAN": 0.77, "HSE06": 0.71, "PBEsol": 0.69}, "agreement_between_methods": "The three methods agree on the sign. They span 0.08 eV, or 11% of their mean size.", "parts_in_r²SCAN_eV": {"initial_state": 0.73, "screening": 0.04}, "alignment_and_images_included_in_r²SCAN_eV": 0.96, "reference_sites_in_r²SCAN": [{"neighbours": "4 N at 2.01 to 2.46 Å and 1 Si at 2.51 Å", "Bader_charge_e": 0.2}]}, {"line": "N 1s", "atom": "N19", "which": "of the N at and around the defect, the one with the largest initial-state shift, which is on or near a site of its own, 4.4 Å from the nearest part of the defect", "neighbours_in_r²SCAN": "3 Si at 1.72 to 1.77 Å", "Bader_charge_in_r²SCAN_e": -2.3, "against": "the line of N on the same kind of site in the perfect crystal", "shift_eV": {"r²SCAN": -0.58, "HSE06": -0.58, "PBEsol": -0.55}, "shift_from_the_mean_line_of_all_its_sites_eV": {"r²SCAN": -0.88, "HSE06": -0.88, "PBEsol": -0.84}, "agreement_between_methods": "The three methods agree on the sign. They span 0.03 eV, or 5% of their mean size.", "parts_in_r²SCAN_eV": {"initial_state": -0.53, "screening": -0.05}, "alignment_and_images_included_in_r²SCAN_eV": -0.22, "reference_sites_in_r²SCAN": [{"share": 0.75, "neighbours": "3 Si at 1.73 to 1.74 Å", "Bader_charge_e": -2.31, "shift_from_the_mean_eV": 0.1}, {"is_this_atom's": true, "share": 0.25, "neighbours": "3 Si at 1.73 Å", "Bader_charge_e": -2.31, "shift_from_the_mean_eV": -0.3}]}, {"line": "Si 2p", "atom": "Si17", "which": "of the Si at and around the defect, the one with the largest initial-state shift, which is on or near a site of its own, 4.0 Å from the nearest part of the defect", "neighbours_in_r²SCAN": "4 N at 1.73 to 1.74 Å", "Bader_charge_in_r²SCAN_e": 3.08, "against": "the line of Si in the perfect crystal", "shift_eV": {"r²SCAN": -0.43, "HSE06": -0.42, "PBEsol": -0.42}, "agreement_between_methods": "The three methods agree on the sign. They span 0.01 eV, or 2% of their mean size.", "parts_in_r²SCAN_eV": {"initial_state": -0.38, "screening": -0.05}, "alignment_and_images_included_in_r²SCAN_eV": -0.23, "reference_sites_in_r²SCAN": [{"neighbours": "4 N at 1.73 to 1.74 Å", "Bader_charge_e": 3.08}]}], "structure_in_r²SCAN": {"shape": "One Au lies between the sites, with 3 Si at 2.61 to 2.62 Å and 9 N at 2.65 to 2.92 Å.", "largest_force_eV_per_Å": 0.03, "triplet_above_the_closed_shell_at_this_structure_and_k_point_eV": 2.93, "nearest_and_most_shifted_atoms": {"columns": "atom, x, y and z (Å from the defect's middle), Bader charge (e), and initial-state shift (eV; Au 4f, N 1s and Si 2p) from its own site in the perfect crystal, or for one of the defect's own atoms from its reference", "rows": ["Au1 0.000 0.000 0.000 -0.74 +0.73", "Si2 -2.361 1.122 -0.007 +3.03 -0.30", "Si3 0.211 -2.606 -0.007 +3.03 -0.30", "Si4 2.156 1.488 -0.007 +3.03 -0.29", "N5 2.639 -0.225 -0.008 -2.28 -0.38", "N6 -1.121 2.399 -0.008 -2.28 -0.38", "N7 -1.515 -2.174 -0.008 -2.28 -0.39", "N8 -2.512 0.182 1.470 -2.30 -0.45", "N9 1.101 -2.266 1.469 -2.30 -0.46", "N10 1.415 2.086 1.469 -2.30 -0.45", "N11 1.100 -2.264 -1.484 -2.30 -0.45", "N12 -2.511 0.182 -1.484 -2.30 -0.45", "N13 1.414 2.084 -1.484 -2.30 -0.44", "Si14 -2.248 -1.547 1.447 +3.07 -0.35", "Si15 -0.214 2.723 1.447 +3.07 -0.34", "Si16 2.467 -1.173 1.447 +3.07 -0.35", "Si17 0.224 -2.687 2.894 +3.08 -0.38", "N18 -3.779 2.176 -0.008 -2.30 -0.53", "N19 0.008 -4.361 -0.007 -2.30 -0.53", "N20 3.777 2.188 -0.007 -2.30 -0.52"]}, "references": {"Au_Si(-3)": "One Au lies 0.65 Å from a 4-fold site of Si, with 4 N at 2.01 to 2.46 Å and 1 Si at 2.51 Å."}, "primitive_cell_Å": ["0.0000 0.0000 -2.9061", "3.8027 -6.5865 0.0000", "-7.6055 0.0000 0.0000"], "supercell_matrix": [[0, 2, 1], [0, 1, -1], [-4, -1, 0]], "nearest_image_Å": 13.2}, "run_times": ["r²SCAN relaxation in VASP, with core levels and a triplet's single point, 2 runs (168 to 169 atoms): 575 to 1,561 s each on 16 vCPUs (AMD EPYC, Intel Xeon).", "r²SCAN relaxation of the perfect cell in VASP, with core levels and Bader charges (168 atoms): 447 s on 16 vCPUs (AMD EPYC).", "r²SCAN single points without a core hole and with each, in VASP, from a semilocal warm-up, 4 runs (168 to 169 atoms): 382 to 1,122 s each on 16 vCPUs (AMD EPYC, Intel Xeon).", "HSE06 single point without a core hole, in VASP, from a semilocal warm-up, 3 runs (168 to 169 atoms): 616 to 1,150 s each on 16 vCPUs (AMD EPYC, Intel Xeon).", "HSE06 single point with a core hole, in VASP, from a semilocal warm-up, 7 runs (168 to 169 atoms): 701 to 1,331 s each on 16 vCPUs (AMD EPYC, Intel Xeon).", "PBEsol single points without a core hole and with each, in VASP, from a semilocal warm-up, 4 runs (168 to 169 atoms): 148 to 543 s each on 16 vCPUs (AMD EPYC, Intel Xeon).", "PBEsol single point without a core hole, in VASP, from a semilocal warm-up (168 atoms): 168 s on 16 vCPUs (AMD EPYC).", "r²SCAN single point in VASP, and its Bader charges in critic2, 3 runs (168 to 169 atoms): 265 to 329 s each on 16 vCPUs (AMD EPYC)."]}